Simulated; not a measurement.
{"title": "HF breaking the Si–Ge back bond of (*Ge)₂SiF₂, on Si₀.₅Ge₀.₅(100)-(2×1), with one F on each dimer atom (after 1 F₂), at site 4", "sort": "cleavage of a back bond", "process": "chemical etching, by neutral molecules or atoms in a vacuum, with no ions, light or solvent", "equation": "(*Ge)₂SiF₂ + HF(g) → (*Ge)SiF₃ + *GeH", "notation": "A star marks an atom that is bound to the rest of the solid, a dot a dangling bond, and (g) one molecule or atom in the gas.", "surface": "Si₀.₅Ge₀.₅(100)-(2×1), with one F on each dimer atom. It was made from the H-ended face, with F in place of each H. The surface had already been through (*Ge)₂(*GeF)SiF + F₂(g) → (*Ge)₂SiF₂ + *GeF₂. Each earlier step gave the lowest such product that a search found, whatever its barrier.", "molecules": ["HF, hydrogen fluoride"], "series": [{"series": "A molecule breaks one of a surface atom's bonds (the proton's relay: none; the surface: Si₀.₅Ge₀.₅(100)-(2×1), with one F on each dimer atom; the site: 4; the bond: to *Ge (a back bond); the atom's end groups: F₂; the atom's bonds to the solid: 2; the earlier steps: 1 × F₂)", "what_changes": "the etchant", "here": "HF"}, {"series": "A molecule breaks one of a surface atom's bonds (the etchant: HF; the proton's relay: none; the atom's end groups: F₂; the atom's bonds to the solid: 2; the earlier steps: 1 × F₂; the kind of bond: one to the solid)", "what_changes": "the surface and its site, and where an atom has unlike bonds the one that breaks", "here": "Si₀.₅Ge₀.₅(100)-(2×1), with one F on each dimer atom; site 4; (*Ge)₂SiF₂; bond to *Ge (a back bond)"}, {"series": "A molecule breaks one of a surface atom's bonds (the etchant: HF; the proton's relay: none; the surface: Si₀.₅Ge₀.₅(100)-(2×1), with one F on each dimer atom; the site: 4; the atom's end groups at first: F; the kind of bond: one to the solid; the earlier steps' gas: F₂)", "what_changes": "the number of earlier steps on that atom, and where an atom has unlike bonds the one that breaks", "here": "1, (*Ge)₂SiF₂, bond to *Ge (a back bond)"}, {"series": "A molecule breaks one of a surface atom's bonds (the etchant: HX; the proton's relay: none; the surface: Si₀.₅Ge₀.₅(100)-(2×1), with one X on each dimer atom; the site: atom 53, (*Ge)₂SiX₂; the bond: to *Ge (a back bond); the atom's end groups: X₂; the atom's bonds to the solid: 2; the earlier steps: 1 × X₂)", "what_changes": "the halogen X", "here": "F"}], "method": {"slab": "The slab was cut from the bulk crystal, with 7 atomic layers and an H-capped back. The lowest 2 layers and their H are held. For this record DFT relaxed all but the 32 held atoms of the slab's 82 (Ge₂₈Si₂₈H₁₆F₁₀), in a periodic cell of 11.07 by 11.07 Å at 90° (1.22 nm²) that is 25 Å high.", "dft": "Plane-wave PAW DFT, with a cutoff of 570 eV (around which the plane waves fade out), a 2×2 mesh of k-points shifted from Γ by 0.5 and 0.5 of a step, Gaussian smearing of 0.01 eV and a dipole correction. Each gas is one molecule in a box, at the same cutoff. Structures were converged on r²SCAN+rVV10's own forces, to 0.03 eV/Å unless a doubt says otherwise, by our optimiser, in which a learned potential only chooses the next point. Each energy is then a single point with a search for lower electronic states, magnetic ones included. The values in HSE06-D3(BJ), rev-vdW-DF2, RPBE and ωB97M-V are such single points on r²SCAN+rVV10's structures, and not those methods' own minima or saddles. RPBE has no dispersion term, so can put a state that dispersion binds, as it does a large adsorbed molecule, far too high. The values on a finer k-mesh are single points on the same structures.", "search": "Paths were searched with the potential PET-MAD (PET-MAD-S 1.6, learned from r²SCAN without spin), with D3(BJ) added. From 2 choices of reacting atoms it relaxed 104 poses with the bonds half made, tried to climb from 10 of them to saddles, and drove the bonds from 10 other starts, and found 7 paths, repeats included. 3 of the lowest paths were then tried in DFT. Each saddle has a negative curvature in DFT, and was followed down on both sides. A lower path, or another reaction altogether, may exist. Any barrier between the gas and the path's start wasn't searched for in DFT. Beside those counts, a second search from 30 new starts, with another learned potential, offered DFT one further path. The lowest product was also sought by a second search, from new starts. ", "clusters": "A value “on a cluster” is the slab's in ωB97M-V, plus the named method's less ωB97M-V's on H12F4Ge3Si3, which is cut from each structure around the reacting atoms, with H on its 11 cut bonds. A gas is its own cluster. Those runs are the DFT code's, all-electron and scalar-relativistic, with the functionals in x2c-TZVPPall with added diffuse functions, and with no counterpoise correction. CCSD(T) is on restricted Hartree–Fock orbitals, with a frozen core and frozen natural orbitals, in x2c-TZVPPall, and MP2 adds the step to x2c-QZVPPall with diffuse functions, without extrapolating. Whatever the cluster leaves out, such as most of a molecule's binding by dispersion, stays the hybrid's. As a test of the cut, the change from r²SCAN+rVV10 to ωB97M-V in the barrier differs by 0.06 eV between cluster and slab, or 6% of that value.", "zero_point_terms": "They are harmonic, from the vibrations of 11 atoms at and around the reacting bonds, with all the others held.", "warnings": "The optimiser's points go through the program's interface for dynamics, which can warn of a trajectory's energy whenever the search jumps to an unrelated structure. A real change of electronic state at a given structure shows against its single point, and is then listed as a doubt."}, "known_errors": ["Where 17 saddles from the same search were set against experiments, mostly for small molecules on silicon and metals, r²SCAN+rVV10's energy from the gas was off by 0.38 eV on average (70% of their mean size), and too low in 16. Against seven measured activation energies of eliminations from silanes, halodisilanes and germanes in the gas, r²SCAN+rVV10 with zero-point terms was off by 0.18 eV on average (8%), and missed our mark on the changes between like reactions (0.28 eV off, or about 100% of their mean size). On those molecules ωB97M-V (7%) and CCSD(T) (5%) met our marks. The highest step of one atom's removal didn't predict the measured activation energies of eight whole etches of Si and SiO₂, and missed our mark. Three of those, all by halogens or their atoms, had a stage for which no path to a stable product was found, and the other five were off by 0.8 eV on average (about 80%).", "In a random 44 steps with a whole barrier, a harder search from another seed moved that by a mean 0.04 eV (3%), and lowered no highest saddle by over 0.05 eV, but in two it found only a barrier 0.3 or 0.5 eV (5 or 48%) higher. Of eight with a partial or stray path, it lowered one by 1.05 eV (75% of those barriers' mean). Of 11 with no barrier, it gave a saddle in one. ", "Energies are electronic ones, extrapolated to no smearing, with no zero-point, thermal or entropy terms and no spin–orbit coupling. They hold for this slab and coverage, and the slab's size wasn't varied for this case.", "A surface that earlier steps prepared may not be in its lowest form. "], "doubts": ["The alloy is one random arrangement, with each layer half Ge and every dimer Si–Ge, whereas Ge gathers at a real face."], "reacting_bonds": {"mechanism_searched": "The reacting Si atom gains F, and the Ge atom from which it parts gains H.", "site_and_mechanism": "directly", "bonds_to_form": ["Si53–F83", "Ge45–H84"], "bonds_to_break": ["F83–H84", "Si53–Ge45"]}, "outcome": "Two saddles were found on the path. On the way other bonds change, and later change back (in intermediate 1, F76–H84 formed; in intermediate 2, Ge52–F76 parted). A proton is held on the way by the surface's own F, so the surface helps this path as a base or a relay would. The Si–Ge bond parts before saddle 2, as the proton makes a new HF with a Ge atom's F. That saddle, which sets the barrier, is this HF's splitting on Ge. ", "values": [{"quantity": "barrier", "definition": "The energy of saddle 2 less that of the path's start. It's the path's largest rise from a minimum to a later saddle.", "eV": {"r²SCAN+rVV10": 1.04, "CCSD(T) on a cluster": 1.25, "HSE06-D3(BJ)": 1.21, "rev-vdW-DF2": 0.93, "RPBE": 0.97, "ωB97M-V": 1.21, "r²SCAN+rVV10 on a finer k-mesh": 1.04}, "agreement": "The slab's 4 methods with dispersion span 0.28 eV, or 27% of r²SCAN+rVV10's value.", "zero_point_term_to_add_eV": {"r²SCAN+rVV10": -0.14}}, {"quantity": "saddle's energy from the gas", "definition": "The energy of saddle 2 less that of the reactants apart. It's negative where the saddle lies below the gas's level.", "eV": {"r²SCAN+rVV10": 0.52, "CCSD(T) on a cluster": 0.82, "HSE06-D3(BJ)": 0.83, "rev-vdW-DF2": 0.53, "RPBE": 0.97, "ωB97M-V": 0.72, "r²SCAN+rVV10 on a finer k-mesh": 0.52}, "agreement": "The slab's 4 methods with dispersion agree on the sign, and span 0.31 eV, or 60% of r²SCAN+rVV10's value. RPBE, without dispersion, has the same sign as r²SCAN+rVV10.", "zero_point_term_to_add_eV": {"r²SCAN+rVV10": -0.06}}, {"quantity": "reverse barrier", "definition": "The energy of saddle 2 less that of the path's end. It's the largest such rise on the way back from the path's end.", "eV": {"r²SCAN+rVV10": 1.69, "CCSD(T) on a cluster": 1.93, "HSE06-D3(BJ)": 1.75, "rev-vdW-DF2": 1.5, "RPBE": 1.6, "ωB97M-V": 1.86, "r²SCAN+rVV10 on a finer k-mesh": 1.69}, "agreement": "The slab's 4 methods with dispersion span 0.36 eV, or 21% of r²SCAN+rVV10's value.", "zero_point_term_to_add_eV": {"r²SCAN+rVV10": -0.08}}, {"quantity": "adsorption energy", "definition": "The energy of the path's start less that of the reactants apart. It's negative where the gas binds, before it reacts. Only places near the reacting sites were searched.", "eV": {"r²SCAN+rVV10": -0.52, "CCSD(T) on a cluster": -0.43, "HSE06-D3(BJ)": -0.38, "rev-vdW-DF2": -0.41, "RPBE": -0.01, "ωB97M-V": -0.49, "r²SCAN+rVV10 on a finer k-mesh": -0.52}, "agreement": "The slab's 4 methods with dispersion agree on the sign, and span 0.14 eV, or 27% of r²SCAN+rVV10's value.", "zero_point_term_to_add_eV": {"r²SCAN+rVV10": 0.08}}, {"quantity": "reaction energy", "definition": "The energy of the path's end less that of the reactants apart. It's negative where the step releases energy. The product is the minimum in which this path ends, and may not be the lowest.", "eV": {"r²SCAN+rVV10": -1.17, "CCSD(T) on a cluster": -1.11, "HSE06-D3(BJ)": -0.92, "rev-vdW-DF2": -0.97, "RPBE": -0.63, "ωB97M-V": -1.14, "r²SCAN+rVV10 on a finer k-mesh": -1.16}, "agreement": "The slab's 4 methods with dispersion agree on the sign, and span 0.25 eV, or 21% of r²SCAN+rVV10's value. RPBE, without dispersion, has the same sign as r²SCAN+rVV10.", "zero_point_term_to_add_eV": {"r²SCAN+rVV10": 0.02}}], "rate_constants": {"about": "log₁₀ of rates in s⁻¹ over one saddle at one site, by harmonic transition-state theory. Each takes its method's energies, and r²SCAN+rVV10's quantum vibrations of the atoms that the zero-point terms cover, with those under 50 cm⁻¹ raised to that. The spread is that of the methods with dispersion. It isn't the whole error, since tunnelling, other paths, anharmonic motion and the other atoms' entropy are left out. None is given where a barrier is too low for the theory, or from a molecule that the method binds by under 3kT. They haven't been checked against measurements, and aren't rates of growth or etching.", "tables": [{"of": "From the gas over saddle 2. It's for a free site and an ideal gas at 1 Torr, and holds while adsorbed molecules mostly desorb again. None is given where they would mostly fill the site.", "rates": [{"celsius": 25, "log10_per_second": {"r²SCAN+rVV10": -4.6, "CCSD(T) on a cluster": -9.7, "HSE06-D3(BJ)": -9.8, "rev-vdW-DF2": -4.7, "RPBE": -12.1, "ωB97M-V": -8.0}, "spread_in_decades": 5.2}, {"celsius": 250, "log10_per_second": {"r²SCAN+rVV10": -1.4, "CCSD(T) on a cluster": -4.3, "HSE06-D3(BJ)": -4.4, "rev-vdW-DF2": -1.5, "RPBE": -5.7, "ωB97M-V": -3.3}, "spread_in_decades": 3.0}, {"celsius": 600, "log10_per_second": {"r²SCAN+rVV10": 0.4, "CCSD(T) on a cluster": -1.3, "HSE06-D3(BJ)": -1.4, "rev-vdW-DF2": 0.4, "RPBE": -2.1, "ωB97M-V": -0.7}, "spread_in_decades": 1.8}]}, {"of": "From the path's start over saddle 2. The molecule can desorb instead, so this doesn't rank gases by how readily they react.", "rates": [{"celsius": 25, "log10_per_second": {"r²SCAN+rVV10": -2.6, "CCSD(T) on a cluster": -6.2, "HSE06-D3(BJ)": -5.5, "rev-vdW-DF2": -0.8, "RPBE": null, "ωB97M-V": -5.5}, "spread_in_decades": 5.4}, {"celsius": 250, "log10_per_second": {"r²SCAN+rVV10": 4.0, "CCSD(T) on a cluster": 2.0, "HSE06-D3(BJ)": 2.4, "rev-vdW-DF2": 5.0, "RPBE": null, "ωB97M-V": 2.4}, "spread_in_decades": 3.0}, {"celsius": 600, "log10_per_second": {"r²SCAN+rVV10": 7.6, "CCSD(T) on a cluster": 6.3, "HSE06-D3(BJ)": 6.6, "rev-vdW-DF2": 8.2, "RPBE": null, "ωB97M-V": 6.6}, "spread_in_decades": 1.9}]}, {"of": "Backwards from the path's end over saddle 2.", "rates": [{"celsius": 25, "log10_per_second": {"r²SCAN+rVV10": -14.4, "CCSD(T) on a cluster": -18.6, "HSE06-D3(BJ)": -15.5, "rev-vdW-DF2": -11.3, "RPBE": -12.9, "ωB97M-V": -17.4}, "spread_in_decades": 7.3}, {"celsius": 250, "log10_per_second": {"r²SCAN+rVV10": -2.6, "CCSD(T) on a cluster": -5.0, "HSE06-D3(BJ)": -3.2, "rev-vdW-DF2": -0.8, "RPBE": -1.7, "ωB97M-V": -4.3}, "spread_in_decades": 4.2}, {"celsius": 600, "log10_per_second": {"r²SCAN+rVV10": 3.7, "CCSD(T) on a cluster": 2.3, "HSE06-D3(BJ)": 3.4, "rev-vdW-DF2": 4.8, "RPBE": 4.2, "ωB97M-V": 2.7}, "spread_in_decades": 2.5}]}]}, "notes": ["Where two minima follow each other on the path, the saddle between them wasn't located. They can differ in conformation or in bonding.", "No saddle was located between intermediate 1 and intermediate 2. But a chain of 35 DFT points joins them, in steps of at most 0.45 Å for an atom and 0.15 Å for a bond, and in r²SCAN+rVV10 its top lies at +0.10 eV, against +0.52 eV for saddle 2.", "A separate search over sites and conformers found no product of this equation alone that lies more than 0.05 eV below this path's."], "states": {"about": "All of these are r²SCAN+rVV10's, unless a key names another method. An atom's number is its place in the cell, and a bonded neighbour is any atom within about 1.3 times the sum of the covalent radii, which at a saddle can be a mere contact. Energies count from the surface before the step, with any arriving gas far away. An imaginary wavenumber is from DFT's curvature along a direction that the optimiser's model gave, so its size is a lower limit. Stiff vibrations are the harmonic ones above 1300 cm⁻¹, of the atoms around the reacting bonds alone. Bader's charges are left out where their basins were doubtful, and on a slab with covalent bonds between like atoms, where their signs can mislead. Löwdin's are on another scale, and are too positive by the electrons that their orbitals miss, as their mean shows. A slab's gap and edges are those of the whole thin slab at its k-points, surface states and underside included, so they aren't the material's own. Those points omit Γ, so they can overstate even the slab's gap, and serve only to compare states. Where a molecule has no bound empty level, its LUMO is a state of its box. The dipole is the whole cell's, and is positive where its positive end is on top.", "in_order": [{"state": "the surface before the step", "is": "a minimum", "lengths_Å": {"Si53–Ge45": 2.37}, "bonded_neighbours_Å": {"Ge45": "Si53 2.37, Si37 2.40, Si40 2.41, Ge52 2.45", "Si53": "F81 1.58, F77 1.59, Ge46 2.37, Ge45 2.37"}, "loewdin_charges_e": {"Ge45": -0.18, "Si53": 1.31, "mean of all atoms": 0.04}, "gap_eV": {"r²SCAN+rVV10": 1.4, "HSE06-D3(BJ)": 1.83}, "band_edges_from_the_vacuum_eV": {"r²SCAN+rVV10": {"highest_filled": -7.02, "lowest_empty": -5.62}, "HSE06-D3(BJ)": {"highest_filled": -7.37, "lowest_empty": -5.55}}, "dipole_e_Å": -1.41}, {"state": "the arriving gas", "is": "a molecule of HF", "lengths_Å": {"F83–H84": 0.92}, "stiff_vibrations_per_cm": [4095], "bonded_neighbours_Å": {"F83": "H84 0.92", "H84": "F83 0.92"}, "loewdin_charges_e": {"F83": -0.46, "H84": 0.53, "mean of all atoms": 0.04}, "homo_lumo_gap_eV": {"r²SCAN+rVV10": 9.73, "HSE06-D3(BJ)": 10.74}}, {"state": "the path's start", "is": "a minimum", "energy_eV": -0.52, "lengths_Å": {"Si53–F83": 3.15, "Ge45–H84": 3.25, "F83–H84": 0.95, "Si53–Ge45": 2.38}, "stiff_vibrations_per_cm": [3558], "bonded_neighbours_Å": {"Ge45": "Si53 2.38, Si37 2.41, Si40 2.42, Ge52 2.44", "Si53": "F81 1.57, F77 1.59, Ge46 2.37, Ge45 2.38", "F83": "H84 0.95", "H84": "F83 0.95"}, "loewdin_charges_e": {"Ge45": -0.14, "Si53": 1.31, "F83": -0.47, "H84": 0.49, "mean of all atoms": 0.04}, "gap_eV": {"r²SCAN+rVV10": 1.4, "HSE06-D3(BJ)": 1.82}, "dipole_e_Å": -1.31}, {"state": "saddle 1", "is": "a saddle", "energy_eV": -0.22, "lengths_Å": {"Si53–F83": 1.99, "Ge45–H84": 3.02, "F83–H84": 1.02, "Si53–Ge45": 2.46}, "angles_deg": {"H84–F83–Si53": 130, "Ge45–Si53–F83": 86, "F83–H84–Ge45": 83, "Si53–Ge45–H84": 59}, "imaginary_wavenumber_per_cm": 61, "stiff_vibrations_per_cm": [2329], "bonded_neighbours_Å": {"Ge45": "Si37 2.41, Si40 2.45, Si53 2.46, Ge52 2.44", "Si53": "F81 1.58, F77 1.60, F83 1.99, Ge46 2.45, Ge45 2.46", "F83": "H84 1.02, Si53 1.99", "H84": "F83 1.02"}, "loewdin_charges_e": {"Ge45": -0.14, "Si53": 1.4, "F83": -0.4, "H84": 0.47, "mean of all atoms": 0.04}, "gap_eV": {"r²SCAN+rVV10": 1.29, "HSE06-D3(BJ)": 1.7}, "dipole_e_Å": -1.24}, {"state": "intermediate 1", "is": "a minimum", "energy_eV": -0.27, "lengths_Å": {"Si53–F83": 1.71, "Ge45–H84": 3.08, "F83–H84": 1.31, "Si53–Ge45": 2.54}, "other_bonds_since_the_reactants": "F76–H84 formed"}, {"state": "intermediate 2", "is": "a minimum", "energy_eV": -0.21, "lengths_Å": {"Si53–F83": 1.59, "Ge45–H84": 3.6, "F83–H84": 3.77, "Si53–Ge45": 3.42}, "other_bonds_since_the_reactants": "F76–H84 formed, and Ge52–F76 parted"}, {"state": "saddle 2", "is": "a saddle", "energy_eV": 0.52, "lengths_Å": {"Si53–F83": 1.59, "Ge45–H84": 1.82, "F83–H84": 2.56, "Si53–Ge45": 3.54}, "angles_deg": {"H84–F83–Si53": 93, "Ge45–Si53–F83": 58, "F83–H84–Ge45": 85, "Si53–Ge45–H84": 61}, "imaginary_wavenumber_per_cm": 1114, "bonded_neighbours_Å": {"Ge45": "H84 1.82, Si37 2.38, Si40 2.42, Ge52 2.43", "Si53": "F81 1.56, F77 1.58, F83 1.59, Ge46 2.37", "F83": "Si53 1.59", "H84": "F76 1.23, Ge45 1.82"}, "loewdin_charges_e": {"Ge45": -0.22, "Si53": 1.72, "F83": -0.46, "H84": 0.29, "mean of all atoms": 0.04}, "gap_eV": {"r²SCAN+rVV10": 1.24, "HSE06-D3(BJ)": 1.62}, "dipole_e_Å": -1.28, "other_bonds_since_the_reactants": "F76–H84 formed"}, {"state": "the path's end", "is": "a minimum", "energy_eV": -1.17, "lengths_Å": {"Si53–F83": 1.59, "Ge45–H84": 1.53, "F83–H84": 2.42, "Si53–Ge45": 3.8}, "stiff_vibrations_per_cm": [2062], "bonded_neighbours_Å": {"Ge45": "H84 1.53, Si37 2.38, Si40 2.41, Ge52 2.43", "Si53": "F81 1.56, F77 1.58, F83 1.59, Ge46 2.38", "F83": "Si53 1.59", "H84": "Ge45 1.53"}, "loewdin_charges_e": {"Ge45": 0.03, "Si53": 1.73, "F83": -0.47, "H84": -0.04, "mean of all atoms": 0.04}, "gap_eV": {"r²SCAN+rVV10": 1.5, "HSE06-D3(BJ)": 1.92}, "dipole_e_Å": -1.4}]}, "structures": {"about": "Positions in Å of the reacting groups and the atoms that hold them, with the vacuum along +z. The minima and saddles are r²SCAN+rVV10's. The slab is periodic in its plane, so two bonded atoms may be printed a cell apart.", "the path's start": "Si37 8.33 5.56 12.41; Si40 11.09 2.73 12.54; Ge45 9.67 4.18 13.85; Ge46 12.38 6.97 13.92; Ge52 7.73 3.34 15.08; Si53 11.23 5.35 15.22; F76 8.23 2.94 16.75; F77 12.42 4.35 15.56; F81 10.62 5.82 16.59; F83 10.61 2.41 16.16; H84 9.79 2.51 16.64", "saddle 1": "Si37 8.33 5.58 12.41; Si40 11.09 2.78 12.57; Ge45 9.70 4.29 13.92; Ge46 12.31 6.88 13.98; Ge52 7.72 3.35 14.98; Si53 11.23 5.33 15.54; F76 8.29 3.11 16.73; F77 12.40 4.24 15.56; F81 11.45 6.29 16.79; F83 10.33 4.21 16.92; H84 9.44 3.73 16.88", "saddle 2": "Si37 8.30 5.58 12.39; Si40 11.07 2.80 12.55; Ge45 9.73 4.35 13.84; Ge46 12.42 6.92 13.99; Ge52 7.72 3.38 14.81; Si53 12.28 5.61 15.96; F76 8.79 3.63 16.43; F77 13.76 5.71 16.50; F81 11.28 6.04 17.08; F83 12.09 4.05 15.69; H84 9.53 4.22 15.65", "the path's end": "Si37 8.24 5.54 12.33; Si40 11.11 2.79 12.54; Ge45 9.60 4.22 13.77; Ge46 12.49 6.97 14.01; Ge52 7.79 3.37 15.14; Si53 12.35 5.65 15.98; F76 8.29 2.98 16.76; F77 13.85 5.64 16.46; F81 11.43 6.16 17.14; F83 12.01 4.13 15.71; H84 10.30 5.36 14.52"}, "run_times": ["r²SCAN+rVV10 relaxation, with the learned potential PET-MAD choosing the steps, 9 runs (80 to 84 atoms): 41 to 284 s each on 16 vCPUs (AMD EPYC, AMD EPYC 9755, AMD EPYC 9R45, Intel Xeon, Intel Xeon 6975P-C).", "r²SCAN+rVV10 single point, with a search for lower electronic states, 19 runs (80 to 84 atoms): 64 to 1,348 s each on 16 vCPUs (AMD EPYC, AMD EPYC 9755, Intel Xeon, Intel Xeon 6975P-C, Intel Xeon Platinum 8375C).", "search for the lowest product with the learned potential PET-MAD and D3(BJ), 2 runs (82 to 84 atoms): 188 to 225 s each on 16 vCPUs (AMD EPYC).", "r²SCAN+rVV10 relaxation of a molecule in the DFT code, with the learned potential PET-MAD choosing the steps, 2 runs (2 atoms): 11 to 16 s each on 8 vCPUs (AMD EPYC).", "r²SCAN+rVV10 single point of a molecule in the DFT code, with a search for lower electronic states, 3 runs (2 atoms): 13 to 18 s each on 8 vCPUs (AMD EPYC).", "relaxations with the learned potential PET-MAD and D3(BJ) (82 atoms): 224 s on 8 vCPUs (AMD EPYC).", "search for the step's paths with the learned potential PET-MAD and D3(BJ) (84 atoms): 1,092 s on 16 vCPUs (Intel Xeon).", "starts for a second search with the learned potential PET-MAD and D3(BJ) (84 atoms): 175 s on 8 vCPUs (AMD EPYC).", "searches for saddles and their ends with a learned potential, and not DFT (84 atoms): 57 s on one shared H100.", "single points on a second search's paths with the learned potential PET-MAD and D3(BJ) (84 atoms): 28 s on 4 vCPUs (Intel Xeon).", "r²SCAN+rVV10 search for saddles and their ends in the DFT code, with the learned potential PET-MAD choosing the steps (84 atoms): 763 s on 16 vCPUs (AMD EPYC).", "first guesses at the step's saddles with the learned potential PET-MAD and D3(BJ) (84 atoms): 271 s on 16 vCPUs (AMD EPYC).", "relaxations with a learned potential, and not DFT (84 atoms): 42 s on one shared H100.", "checks of the proposed structures with the learned potential PET-MAD and D3(BJ) (84 atoms): 27 s on 8 vCPUs (AMD EPYC).", "rev-vdW-DF2 single point of a molecule in the DFT code, with a search for lower electronic states (2 atoms): 9 s on 8 vCPUs (AMD EPYC).", "RPBE single point of a molecule in the DFT code, with a search for lower electronic states (2 atoms): 6 s on 8 vCPUs (AMD EPYC).", "HSE06-D3(BJ) single point of a molecule in the DFT code, with a search for lower electronic states (2 atoms): 12 s on 8 vCPUs (AMD EPYC).", "rev-vdW-DF2 single point, with a search for lower electronic states (82 atoms): 200 s on 16 vCPUs (Intel Xeon).", "RPBE single point, with a search for lower electronic states (82 atoms): 48 s on 16 vCPUs (AMD EPYC).", "HSE06-D3(BJ) single point, with a search for lower electronic states (82 atoms): 2,040 s on 16 vCPUs (Intel Xeon).", "rev-vdW-DF2 single points on 3 structures in the DFT code, with a search for lower electronic states (84 atoms): 351 s on 16 vCPUs (Intel Xeon).", "RPBE single points on 3 structures in the DFT code, with a search for lower electronic states (84 atoms): 300 s on 16 vCPUs (Intel Xeon).", "HSE06-D3(BJ) single points on 3 structures in the DFT code, with a search for lower electronic states (84 atoms): 3,350 s on 16 vCPUs (Intel Xeon).", "r²SCAN+rVV10 single points on 3 structures in the DFT code, with a search for lower electronic states (84 atoms): 994 s on 16 vCPUs (AMD EPYC).", "r²SCAN+rVV10 force constants by finite differences in the DFT code, 9 runs (82 to 84 atoms): 887 to 2,559 s each on 16 vCPUs (AMD EPYC, AMD EPYC 9755, Intel Xeon, Intel Xeon 6975P-C).", "r²SCAN+rVV10 force constants by finite differences in the DFT code (2 atoms): 25 s on 8 vCPUs (AMD EPYC).", "r²SCAN+rVV10 search for a saddle and its ends in the DFT code, with the learned potential PET-MAD choosing the steps, 3 runs (84 atoms): 635 to 835 s each on 16 vCPUs (AMD EPYC 9755, Intel Xeon Platinum 8259CL).", "r²SCAN+rVV10 chain of points between two minima in the DFT code, with the learned potential PET-MAD choosing the steps (84 atoms): 3,362 s on 16 vCPUs (Intel Xeon 6975P-C).", "ωB97M-V single point of a molecule in the DFT code, with a search for lower electronic states (2 atoms): 30 s on 8 vCPUs (AMD EPYC).", "ωB97M-V single point, with a search for lower electronic states (82 atoms): 4,751 s on 16 vCPUs (AMD EPYC 9755).", "rev-vdW-DF2 single points on 4 structures in the DFT code, with a search for lower electronic states (84 atoms): 495 s on 16 vCPUs (AMD EPYC 9755).", "RPBE single points on 4 structures in the DFT code, with a search for lower electronic states (84 atoms): 459 s on 16 vCPUs (Intel Xeon Platinum 8488C).", "HSE06-D3(BJ) single points on 4 structures in the DFT code, with a search for lower electronic states (84 atoms): 81 s on one H100.", "ωB97M-V single points on 4 structures in the DFT code, with a search for lower electronic states (84 atoms): 227 s on one H100.", "r²SCAN+rVV10 single points on 4 structures in the DFT code, with a search for lower electronic states (84 atoms): 2,041 s on 16 vCPUs (AMD EPYC 9755).", "single points of a molecule or a capped cluster in HSE06-D3(BJ), ωB97M-V, r²SCAN+rVV10, in a triple-zeta basis, in the DFT code, 6 runs (2 to 22 atoms): 3 to 65 s each on 8 vCPUs (AMD EPYC, AMD EPYC 9755).", "CCSD(T) of a molecule or a capped cluster in a triple-zeta basis, with MP2 in a quadruple-zeta one, in the DFT code, 5 runs (20 to 22 atoms): 116 to 173 s each on 32 vCPUs (AMD EPYC 9755).", "CCSD(T) of a molecule or a capped cluster in a triple-zeta basis, with MP2 in a quadruple-zeta one, in the DFT code (2 atoms): 4 s on 8 vCPUs (AMD EPYC)."]}